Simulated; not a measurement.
{"formula": "C13H15Cl4NO4", "space_group": "P2_1", "property": "effective masses", "method": {"name": "r²SCAN+rVV10 without spin–orbit coupling or phonons, as the bare bands' conductivity masses, averaged over each edge's carriers at 300 K", "program": "The DFT code and BoltzTraP2 26.3.1"}, "notes": ["A carrier's mass is the harmonic mean over directions.", "The distance to the next band is the least at one k-point, among the states within 0.1 eV of the edge.", "A density-of-states mass gives the effective density of states at 300 K, and can lie under the conductivity mass where a band isn't parabolic.", "Values are capped at 50 mₑ. A heavier mass is only rough, and the interpolation's noise can make it far too light.", "Coordinates of k are in the reciprocal axes of the conventional cell.", "The remaining notes are on the crystal's structure and ground state.", "In a crystal of molecules, the gap in r²SCAN+rVV10 was typically 35 to 45% narrower than by G₀W₀ in our tests."], "caution": "Some of these results are doubtful; see the notes after them.", "structure": {"cell": {"a": 8.811, "b": 6.351, "c": 14.279, "beta": 93.1}, "sites": [["C", "2a", 0.0026, -0.0169, 0.3001], ["C", "2a", 0.0303, 0.3385, 0.6301], ["C", "2a", 0.072, 0.7778, 0.8131], ["C", "2a", 0.1043, 0.6311, 0.7323], ["C", "2a", 0.1714, 0.3461, 0.5901], ["C", "2a", 0.244, 0.6415, 0.6905], ["C", "2a", 0.254, 0.259, 0.9738], ["C", "2a", 0.277, 0.5, 0.6195], ["C", "2a", 0.2812, 0.4281, 0.0485], ["C", "2a", 0.2847, 0.0405, 0.0138], ["C", "2a", 0.3471, 0.2972, 0.8888], ["C", "2a", 0.363, 0.7897, 0.7304], ["C", "2a", 0.4479, 0.5331, 0.3035], ["H", "2a", 0.0222, 0.2499, 0.9973], ["H", "2a", 0.0661, 0.1524, 0.8898], ["H", "2a", 0.0665, 0.4175, 0.9112], ["H", "2a", 0.2065, 0.0035, 0.0682], ["H", "2a", 0.208, 0.4032, 0.107], ["H", "2a", 0.2592, 0.5845, 0.019], ["H", "2a", 0.2753, 0.9213, 0.9588], ["H", "2a", 0.3085, 0.1931, 0.8315], ["H", "2a", 0.3392, 0.4607, 0.8658], ["H", "2a", 0.3566, 0.4242, 0.2824], ["H", "2a", 0.3989, 0.4205, 0.0762], ["H", "2a", 0.3999, 0.0374, 0.0458], ["H", "2a", 0.4188, 0.624, 0.3642], ["H", "2a", 0.466, 0.2614, 0.9072], ["H", "2a", 0.4717, 0.6358, 0.2451], ["O", "2a", 0.0506, 0.6879, 0.8901], ["O", "2a", 0.0709, 0.9703, 0.7971], ["O", "2a", 0.4179, 0.9155, 0.6663], ["O", "2a", 0.4056, 0.7882, 0.8125], ["N", "2a", 0.0886, 0.2694, 0.9402], ["Cl", "2a", 0.1008, 0.6553, 0.4073], ["Cl", "2a", 0.1817, -0.0178, 0.2566], ["Cl", "2a", 0.2109, 0.1734, 0.5027], ["Cl", "2a", 0.4493, 0.5085, 0.5682]], "relaxed_in": "r²SCAN+rVV10", "starting_structure": "a measured one from the Crystallography Open Database"}, "values": {"electron_mass_mₑ": 13, "electron_masses_by_direction_mₑ": {"along b": 4.5, "normal to the bc plane": "over 50", "along c": "over 50"}, "electron_density_of_states_mass_mₑ": 15, "effective_density_of_conduction_states_at_300_K_per_cm3": 1.4e+21, "conduction_bottom_at": "near k = (0.33, 0.42, 0.33)", "distance_to_the_next_conduction_band_eV": 0.0, "hole_mass_mₑ": 31, "hole_masses_by_direction_mₑ": {"along [10−1]": 19, "at 28° from [101]": 39, "along b": "over 50"}, "hole_density_of_states_mass_mₑ": 15, "effective_density_of_valence_states_at_300_K_per_cm3": 1.5e+21, "valence_top_at": "Γ", "distance_to_the_next_valence_band_eV": 0.0}, "ground_state": {"method": "r²SCAN+rVV10", "program": "dft", "energy_above_hull_meV_per_atom": 245, "magnetic_order": "none"}, "notes_on_the_results": {"notes": ["Electrons, whose edge lies at a point near k = (0.33, 0.42, 0.33): 4.48 mₑ along b, 230 normal to the bc plane and over 1500 along c, with a harmonic mean of 13.1. Their density-of-states mass, with all bands and valleys, is 14.9 mₑ. At the edge's own wavevector, the next band lies 0.03 eV higher. Among the states within 0.1 eV of the edge, that vertical distance falls to zero.", "Holes, whose edge lies at Γ: 19.4 mₑ along [10−1], 38.7 at 28° from [101] and 51 along b, with a harmonic mean of 30.9. Their density-of-states mass, with all bands and valleys, is 15.3 mₑ. At the edge's own wavevector, the next band lies 0.13 eV lower. Among the states within 0.1 eV of the edge, that vertical distance falls to zero.", "HSE06 puts the valence top at zone-boundary point k = (0.5, 0, −0.5), so the holes' masses may differ from these.", "A check of the slopes at some points suggests that the interpolation makes the electrons about 7% too light.", "The remaining notes are on the crystal's structure and ground state.", "Its volume ends 7% smaller than in the measured structure from which it began. The calculation leaves out thermal and zero-point expansion."], "on_the_method": {"known_error": "We have no test on crystals of molecules or on bands as narrow as its electrons' and holes', whose masses depend strongly on the functional, and whose real carriers often hop as small polarons."}}, "run_times": {"this_property": ["r²SCAN+rVV10 single point with band energies, 5 runs (74 atoms, 12 k-points): from 6 s (bands at 1 k-point) to 3.7 min (bands at 320 k-points) on 16 vCPUs, summing to 9.5 min.", "BoltzTraP2, band interpolation and Boltzmann transport (74 atoms, 8 bands, 96 irreducible k-points): 2 s on 4 vCPUs (AMD EPYC).", "Together these used 2.5 vCPU-hours."]}}